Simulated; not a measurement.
{"material": "amorphous Al₉₁Si₉ oxide", "nominal_atomic_percent": {"Al": 35.76, "O": 60.71, "Si": 3.54}, "how_its_cells_were_made": "The learned potential PET-MAD-S 1.6 cooled 6 melts of about 100 atoms (starting temperature 3100 to 3400 K) at 69 to 75 K/ps, with its pressure corrected to DFT's, to 45% of their starting temperature, and then to 300 K in a few ps. VASP, in r²SCAN+rVV10 without spin, then relaxed each glass's atoms and volume at 0 K. Springs kept the hot anions from pairing. So fast a quench leaves more disorder than a real glass has, and the composition may really crystallise or unmix.", "cell": "Number 3 of 6. One cell's values scatter about the glass's.", "atoms_in_the_cell": {"Al": 36, "O": 62, "Si": 4}, "structure": {"method": "A learned potential's quench, last relaxed in r²SCAN+rVV10 by our DFT code.", "cubic_cell_side_angstrom": 10.26, "positions_angstrom": {"Al": [[9.2, 8.12, 0.91], [7.77, 9.73, 2.94], [7.72, 6.15, 4.18], [6.86, 3.25, 5.22], [9.16, 8.28, 7.07], [8.58, 1.99, 3.01], [5.71, 8.48, 4.3], [1.96, 5.19, 6.6], [10.16, 8.05, 3.99], [6.13, 7.35, 9.89], [1.9, 1.61, 8.44], [5.29, 1.57, 9.22], [3.77, 2.96, 6.86], [3.5, 7.48, 0.33], [4.76, 5.37, 5.17], [0.69, 2.69, 5.4], [7.84, 2.42, 8.19], [1.39, 5.96, 1.37], [5.22, 9.9, 1.38], [9.25, 5.12, 6.63], [1.13, 2.11, 0.82], [8.76, 1.03, 0.29], [6.74, 6.57, 7.39], [2.61, 4.1, 3.37], [1.22, 6.83, 8.8], [6.94, 9.71, 8.63], [5.38, 5.33, 2.15], [3.86, 7.51, 7.41], [1.03, 10.12, 6.07], [9.96, 3.88, 9.03], [8.45, 0.68, 5.88], [5.87, 4.36, 9.75], [0.88, 9.47, 9.34], [2.91, 4.19, 9.39], [9.95, 4.78, 3.79], [4.11, 2.51, 1.73]], "O": [[2.85, 6.72, 1.95], [4.28, 4.07, 2.72], [0.47, 5.29, 8.01], [4.89, 1.27, 0.67], [1.36, 0.04, 7.77], [7.1, 2.78, 3.59], [9.62, 6.44, 4.42], [2.25, 6.83, 7.23], [6.08, 9.32, 2.79], [9.8, 3.01, 3.98], [0.47, 4.52, 5.65], [8.5, 5.31, 2.67], [5.85, 9.77, 5.47], [5.2, 3.75, 5.84], [10.14, 1.23, 5.97], [1.88, 2.59, 6.85], [3.66, 9.11, 6.77], [2.15, 0.14, 4.76], [6.71, 4.59, 1.06], [6.2, 3.02, 8.72], [3.69, 2.05, 8.48], [5.48, 0.3, 7.93], [9.51, 9.63, 0.02], [1.48, 8.3, 3.33], [3.67, 8.96, 1.6], [7.76, 0.77, 1.76], [8.44, 0.48, 4.17], [7.3, 1.01, 9.36], [2.04, 8.18, 9.76], [9.26, 4.59, 0.21], [1.14, 4.93, 2.77], [9.08, 8.59, 2.62], [4.42, 7.47, 9.06], [9.38, 2.13, 9.16], [1.59, 0.76, 10.07], [8.65, 3.97, 7.79], [2.37, 2.83, 1.77], [6.39, 5.72, 8.88], [6.14, 9.15, 0.06], [7.47, 2.05, 6.43], [4.09, 1.37, 5.86], [10.25, 8.07, 8.4], [3.3, 4.51, 7.68], [5.91, 5.73, 3.8], [2.21, 5.69, 10.03], [4.08, 7.9, 4.05], [8.25, 9.8, 7.23], [7.3, 7.8, 4.52], [6.89, 8.02, 8.31], [5.11, 6.63, 0.98], [3.0, 5.12, 4.98], [1.4, 3.19, 9.52], [0.12, 6.91, 0.82], [10.18, 8.78, 5.64], [5.19, 6.6, 6.44], [9.81, 1.97, 1.52], [7.87, 4.77, 5.38], [2.27, 2.67, 4.39], [7.81, 6.95, 0.61], [4.32, 3.86, 0.14], [4.1, 1.28, 3.12], [8.44, 6.67, 6.89]], "Si": [[3.18, 1.29, 4.41], [8.19, 5.39, 1.07], [4.76, 10.22, 6.51], [2.99, 8.09, 2.88]]}}, "density": {"method": "The volume that VASP's r²SCAN+rVV10 gave after the learned potential's quench.", "known_error": "It was 4% from the measured density (root mean square) in 45 oxide glasses and dense films.", "g_per_cm3": 3.19}, "thermal_conductivity": {"method": "Calculated by the harmonic theory of Allen and Feldman, in r²SCAN+rVV10 without spin, by our plane-wave PAW DFT code. That relaxed the cell's atoms again at its volume, to 0.003 eV/Å, and found its force constants by perturbation theory, at 500 eV and Γ. They were interpolated to 4×4×4 wavevectors, with the long-ranged forces of the Born charges. A mode's diffusivity sums its couplings to the others by the heat flux, and we gave that sum's delta function a Gaussian's standard deviation of 1.5 meV, which is four spacings of the lower half of the modes. The modes have Bose–Einstein statistics, and the structure is frozen at every temperature. Anharmonicity, the long free paths of sound waves, any electrons' heat and a film's interfaces are left out.", "known_error": "It usually reads low, and it failed its check on films. For about 55 bulk oxide glasses at room temperature, it gave a median 0.8 of the measured value, and 0.65 to 1.1 for eight in ten. About a quarter of those were measured as diffusivities, which we multiplied by our own heat capacities. For 19 oxide and nitride films the median was 0.8 too, but that range was 0.5 to 1.6, and it predicted the changes between one laboratory's films no better than assuming none. In–Zn and In–Ga–Zn oxides read 0.45 to 0.75, and no oxide of Hf or Zr could be checked. Other temperatures are nearly unchecked, and the cold values can be much lower still, as Si₃N₄'s was at 100 K.", "at_300_k_w_per_m_k": 1.56, "along_x_y_and_z_at_300_k_w_per_m_k": [1.55, 1.53, 1.59], "by_temperature_w_per_m_k": {"100 K": 0.572, "150 K": 0.926, "200 K": 1.2, "250 K": 1.41, "300 K": 1.56, "400 K": 1.75, "500 K": 1.87, "600 K": 1.93}}, "dielectric_response": {"method": "Perturbation theory in r²SCAN+rVV10 by our DFT code, on a shifted 2×2×2 mesh, with the ions' part from the harmonic modes at Γ. One soft mode can dominate that part in a cell.", "known_error": "These weren't themselves checked against measurements. In 356 oxide cells both constants were a median 2% above those of a method in VASP, whose static constant erred by about 25% against measured oxides. That one was 1.6 to 1.8 times too high for five of nine films with much La or Zr, and only 0.4 to 0.6 of the four highest measured constants, those of Nb₂O₅, SrTa₂O₆, LaLuO₃ and a bismuth borate.", "electronic_dielectric_constant": 2.82, "static_dielectric_constant": 9.92, "mean_born_charges_e": {"Al": 2.81, "O": -1.84, "Si": 3.21}}, "run_times": ["r²SCAN+rVV10 relaxation, perturbation theory with a field and Allen–Feldman sums in our DFT code (102 atoms): 314 s on 16 vCPUs (AMD EPYC)."]}